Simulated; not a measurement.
{"formula": "WPt2", "space_group": "I4/mmm", "property": "relaxed structure and formation energy", "method": {"name": "r²SCAN", "program": "our DFT code", "known_error": "On alloys and other crystals with few anions or none in our tests, it missed measured formation enthalpies by 0.05 eV per atom and volumes by 1.5% on average. Its competing phases and elements may have used any of our builds. Put on one zero, their energies agreed within 0.13 meV per atom in nine of ten, but about one magnetic run in fifty ended in another state."}, "notes": ["A learned potential took the relaxation's first steps, and DFT finished it. No distortion of lower symmetry was looked for, except any that an order of spins or orbitals brings, so the crystal may be unstable against one.", "The values with spin–orbit coupling rest on a further run, with no atom moved. All the others leave it out. In our tests on six compounds, our DFT code and VASP differed by 0.01 eV per atom on average in the coupling's effect on the formation energy.", "The hull is built from a list of measured and predicted phases of these elements, in the same method. Most of those were relaxed by a learned potential and then loosely by DFT, which in a few left the potential's cell as it was.", "In our tests the cohesive energies of 22 transition metals missed by 0.4 eV per atom on average, and a compound carries its elements' errors in proportion.", "The states at the Fermi level are averaged over about 0.1 eV.", "The formation energy is relative to bcc W and fcc Pt."], "structure": {"cell": {"a": 2.771, "c": 11.983}, "sites": [["W", "2a", 0, 0, 0], ["Pt", "4e", 0, 0, 0.3411]], "relaxed_in": "r²SCAN", "before_relaxation": {"source": "a calculated one from the Alexandria database", "space_group": "I4/mmm", "cell": {"a": 2.795, "c": 12.046}, "sites": [["W", "2a", 0, 0, 0], ["Pt", "4e", 0, 0, 0.3411]]}}, "values": {"formation_energy_eV_per_atom": -0.296, "energy_above_hull_meV_per_atom": 52, "cohesive_energy_eV_per_atom": 6.74, "band_gap_eV": 0.0, "states_at_fermi_level_per_eV_per_atom": 0.61, "unenhanced_sommerfeld_coefficient_mJ_per_K2_per_mol_of_atoms": 1.44, "density_g_per_cm3": 20.72, "volume_Å3_per_atom": 15.34, "magnetic_order": "none", "formation_energy_with_spin_orbit_eV_per_atom": -0.271, "band_gap_with_spin_orbit_eV": 0.0, "states_at_fermi_level_with_spin_orbit_per_eV_per_atom": 0.58, "dimensions_of_bonding": 3, "is_polar": false, "nearest_neighbours_Å": {"W–Pt": 2.73}, "neighbours": {"W": "8 Pt at 2.73 Å and 4 W at 2.77 Å [cuboctahedron]", "Pt": "4 W at 2.73 Å and 8 Pt (4 at 2.77 and 4 at 2.93 Å) [cuboctahedron]"}, "lowest_mixture_of_other_formulas": [{"formula": "WPt3", "space_group": "Pmmn", "share_of_atoms": 0.667, "formation_energy_eV_per_atom": -0.288, "structure_is_from": "Alexandria"}, {"formula": "WPt", "space_group": "Pmma", "share_of_atoms": 0.333, "formation_energy_eV_per_atom": -0.243, "structure_is_by_analogy": true}], "energy_above_that_mixture_meV_per_atom": -23}, "notes_on_the_results": {"notes": ["The crystal lies 52 meV per atom above another structure of this formula, one from the Materials Project in space group Immm. That structure has a formation energy of −0.348 eV per atom and 15.2 Å³ per atom, and is listed with 3 atoms in its primitive cell. On its own mesh of k-points, that structure's gap is zero in r²SCAN. The Materials Project or the COD lists a sample in that space group.", "No lower state came from starting with parallel or opposed spins."]}, "run_times": {"relaxation_and_ground_state": ["The learned potential PET-MAD, first guess at the structure, which DFT may not use (3 atoms): 14 s on 4 vCPUs (AMD EPYC).", "Our DFT code, r²SCAN single point, 9 runs: from 6 s (3 atoms, 675 k-points, light settings) to 25 s (6 atoms, 400 k-points, spin-polarised, light settings) on 4 vCPUs (Intel Xeon), summing to 1.7 min.", "Our DFT code, r²SCAN relaxation (3 atoms, 800 k-points, 6 steps): 13 s on 4 vCPUs (Intel Xeon).", "Our DFT code, r²SCAN relaxation (3 atoms, 4,608 k-points, 6 steps): 13 s on 16 vCPUs (Intel Xeon).", "Our DFT code, r²SCAN single point with band energies (3 atoms, 1,125 k-points, bands at 387 k-points): 10 s on 4 vCPUs (Intel Xeon).", "Our DFT code, r²SCAN single point with density of states (3 atoms, 3,087 k-points): 17 s on 4 vCPUs (Intel Xeon).", "Our DFT code, r²SCAN+SOC single point with density of states (3 atoms, 3,087 k-points): 16 s on 16 vCPUs (Intel Xeon).", "Together these used 18 vCPU-minutes."]}}